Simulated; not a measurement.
{"formula": "Mg3Pd3Au2", "space_group": "Pmmm", "property": "Bader charges", "method": {"name": "r²SCAN, with Bader's analysis of the density", "program": "our DFT code", "known_error": "In our tests on over 100 crystals, our DFT code's and VASP's mean charges of an element differed by 0.01 e in the median, and by about 0.3 e at most, in perchlorates, where our DFT code's match a calculation with all the electrons."}, "notes": ["Sites are numbered by element in the order of the structure's list, and are given only where an element's atoms differ by 0.05 e or more.", "A Bader charge is not an oxidation state: in a salt it's usually smaller, and in an alloy it also counts how the atoms share the space.", "Our own script averages the atoms' charges, and gives any maximum of the density on a bond between two like atoms of a non-metal or metalloid to those atoms.", "Electrons between the atoms, as in an electride, count as an atom's unless the density has a maximum there.", "The values leave out spin–orbit coupling."], "structure": {"cell": {"a": 3.901, "b": 4.106, "c": 8.063}, "sites": [["Mg", "1a", 0, 0, 0], ["Mg", "2r", 0, 0.5, 0.2738], ["Pd", "1c", 0, 0, 0.5], ["Pd", "1f", 0.5, 0.5, 0], ["Pd", "1h", 0.5, 0.5, 0.5], ["Au", "2s", 0.5, 0, 0.2495]], "relaxed_in": "r²SCAN", "starting_structure": "a calculated one from the Alexandria database"}, "values": {"mean_charges_e": {"Mg": 1.6, "Pd": -0.79, "Au": -1.21}, "charges_of_unlike_sites_e": {"Pd1": -0.55, "Pd2": -1.21, "Pd3": -0.61}, "mean_basin_volumes_Å3": {"Mg": 5.7, "Pd": 20.7, "Au": 25.1}}, "ground_state": {"method": "r²SCAN", "program": "our DFT code", "energy_above_hull_meV_per_atom": 11, "magnetic_order": "none"}, "run_times": {"this_property": ["Our DFT code, r²SCAN single point with Bader charges (8 atoms, 700 k-points): 32 s on 4 vCPUs (AMD EPYC)."]}}